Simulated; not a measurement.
{"compound": "Hf(iPr-amd)2Cl2", "formula": "C16H34Cl2HfN4", "g_per_mol": 531.9, "ligands_with_charges_guessed_from_their_bond_lengths": {"iPr-amd": "CC(C)N=C(C)[N-]C(C)C, bound by 2 N in the start", "Cl": "[Cl-], bound by 1 Cl in the start"}, "crystal": "This packing is hypothetical. The start is the measured structure of Zr(iPr-amd)2Cl2 (at 293 K, Ren et al., 2013, doi:10.1021/om400458r; COD 4081121), with its Zr replaced by Hf. A real crystal of the compound, if there is one, may pack or join in another way, which would probably make it less volatile. As it's used here, it's in P2_1/c and is made of molecules, with 8 C16H34Cl2HfN4 in a primitive cell.", "method": "Plane-wave PAW DFT in VASP 6.6.1, at 520 eV, without spin–orbit coupling. rev-vdW-DF2 relaxed the crystal, with its cell and in its starting symmetry unless a mode at Γ proved clearly unstable, and the free molecule. r²SCAN-D4, r²SCAN+rVV10 and, in all but the dearest crystals, PBE0-D4 are single points on those structures. The compound is taken to stay this crystal and to evaporate whole: melting, other crystal forms, the loss of a ligand and decomposition weren't calculated, so a value doesn't show that it can be sublimed. Each molecule is in a cube that keeps it over 9 Å from its images, with a dipole correction. The crystal's k-mesh is 2×1×1 for its energies, in a primitive cell of 9.7×14.4×30.6 Å, and repeats over at least 10.5 Å for its relaxation. PBE0's exact exchange is cut off at 7 Å in both phases. No larger or smaller molecule was tried in the vapour. Its vibrations weren't calculated, so it has no vapour pressure, and the crystal's stability is untested.", "known_errors": ["In a check against measurements, rev-vdW-DF2 met our marks for enthalpies and temperatures, but missed our mark for changes between like compounds. They're mostly halides, carbonyls, cyclopentadienyls and β-diketonates, with no amide or alkoxide. Some vibrations, single points and gases' shapes were redone after its first scores.", "On 69 measured crystals the enthalpy's mean error was 13% in rev-vdW-DF2, 13% in r²SCAN-D4, 19% in r²SCAN+rVV10 and 11% in PBE0-D4, with biases of +8%, +3%, +17% and +3%. Part of that is the measurements', as two of one compound differ by 13% on average, in the 39 that have several. In rev-vdW-DF2 the change between 92 like pairs was off by 14 kJ/mol (81% of its mean size), with the right sign in 40 of the 53 changes of 10 kJ/mol or more.", "On 29, the kelvins at which a measured pressure is reached were off by 8%, 12%, 8% and 12%, in that order of methods, and the pressures by a mean 1.0, 1.6, 1.0 and 1.7 powers of ten. For the 16 metal-organics, hypothetical packings included, log10 of the calculated pressure over the measured one averaged +1.2, +1.9, +0.1 and +2.4, and 9 M(acac)3's entropies of sublimation were 12 to 20% too high, which r²SCAN+rVV10's high enthalpies offset.", "Hypothetical packings were off by 24% in 25 enthalpies and 15% in 6 temperatures, in rev-vdW-DF2. The worst temperature, ZrBr4's, was off by -44%.", "A second DFT program, our DFT code, repeated 44 early crystals' static energies on the same structures. It differed by a mean 1.5% in r²SCAN+rVV10, but was always lower in rev-vdW-DF2: by 4 to 7% for compounds with carbon, and by up to 18% for halides.", "In small crystals, 680 eV (six tested) or finer grids (five) moved the static energies by 0.6% at most. Another 3 Å on the least vacuum and the mesh's least repeat (eleven) moved them by up to 0.3%, or 2% in SbI3. A larger cell for the vibrations moved six crystals' entropies by up to 1.6%, and their lowest optical modes by up to 7%, but in 39 whose first cell had forces of over 0.04 eV/Å it moved the entropy by up to 6%, and in 17 of those a low mode by 10 to 58%. ", "For a random 30 early molecules of over 35 atoms, a longer search of the gas's shapes, from another seed, gained at most 0.6 kJ/mol (0.3% of the static energy). "], "spin": {"net_unpaired_electrons": "0", "about": "No other spin of the crystal's own molecule was calculated."}, "sublimation": [{"change": "Hf(iPr-amd)2Cl2, crystal → Hf(iPr-amd)2Cl2, gas", "static_energy_kJ_per_mol": {"rev-vdW-DF2": 140.1, "r²SCAN-D4": 120.1, "r²SCAN+rVV10": 144.0, "PBE0-D4": 115.1, "range": "28.9 kJ/mol, 22% of their mean size"}, "enthalpy_at_298_K_kJ_per_mol_guessed_as_2RT_less": {"rev-vdW-DF2": 135.2, "r²SCAN-D4": 115.2, "r²SCAN+rVV10": 139.0, "PBE0-D4": 110.1, "range": "28.9 kJ/mol, 23% of their mean size"}}], "parts_of_the_first_static_energy_kJ_per_mol": {"parting_the_rigid_molecules_in_rev-vdW-DF2": 154.4, "their_relaxing_in_the_gas_in_rev-vdW-DF2": -14.3, "the_D4_term_of_r²SCAN-D4": 77.7, "the_D4_term_of_PBE0-D4": 126.2}, "in_rev-vdW-DF2": {"mean_bonds_Å": {"relaxed_crystal": {"Hf–Cl": 2.427, "Hf–N": 2.195}, "gas": {"Hf–Cl": 2.398, "Hf–N": 2.208}}, "crystal": {"density_g_per_cm3": 1.681, "short_contacts_between_molecules_Å": {"Cl···H": 2.58, "H···H": 1.96, "C···H": 2.62}, "space_group": "P2_1/c", "hall_symbol": "-P 2ybc", "cell_Å_and_degrees": [9.687, 30.58, 15.863, 90.0, 116.532, 90.0], "fractional_sites": "Hf 0.1345 0.4758 0.2628; Hf 0.5811 0.2791 0.8818; Cl 0.3966 0.4900 0.2864; Cl 0.0325 0.5490 0.2163; Cl 0.7516 0.2952 0.0454; Cl 0.3503 0.2645 0.9003; N 0.0818 0.4424 0.1301; N 0.9042 0.4479 0.1822; N 0.1917 0.4185 0.3567; N 0.1773 0.4849 0.4093; N 0.6712 0.2131 0.8827; N 0.4993 0.2427 0.7480; N 0.4915 0.3438 0.8211; N 0.7117 0.3188 0.8270; C 0.1991 0.4732 0.0338; C 0.2765 0.3987 0.1085; C 0.6433 0.4791 0.1287; C 0.7852 0.4438 0.2882; C 0.3754 0.3597 0.3706; C 0.0892 0.3496 0.2713; C 0.3398 0.5495 0.4839; C 0.0620 0.5470 0.4526; C 0.8225 0.4099 0.0265; C 0.2989 0.4264 0.5325; C 0.1450 0.4318 0.0643; C 0.7565 0.4430 0.1853; C 0.2143 0.3710 0.3596; C 0.2084 0.5200 0.4784; C 0.9350 0.4335 0.1128; C 0.2216 0.4430 0.4328; C 0.7767 0.1802 0.0413; C 0.9280 0.1764 0.9476; C 0.4172 0.2918 0.6105; C 0.2332 0.2373 0.6250; C 0.2094 0.3560 0.7342; C 0.3642 0.3859 0.8984; C 0.8738 0.2723 0.7805; C 0.9897 0.3343 0.8956; C 0.6075 0.1708 0.7326; C 0.6293 0.3922 0.7537; C 0.7662 0.1774 0.9424; C 0.4011 0.2465 0.6466; C 0.3658 0.3745 0.8048; C 0.8474 0.3182 0.8087; C 0.5911 0.2087 0.7878; C 0.6108 0.3519 0.8014; H 0.1009 0.4949 0.9937; H 0.2526 0.4648 0.9877; H 0.2837 0.4910 0.0957; H 0.2354 0.3680 0.1258; H 0.3686 0.4123 0.1739; H 0.3254 0.3911 0.0595; H 0.6169 0.4776 0.0537; H 0.6940 0.5114 0.1562; H 0.5347 0.4759 0.1346; H 0.8658 0.4177 0.3290; H 0.8369 0.4754 0.3207; H 0.6760 0.4401 0.2933; H 0.4654 0.3722 0.4378; H 0.3933 0.3747 0.3130; H 0.3893 0.3240 0.3689; H 0.9728 0.3583 0.2618; H 0.1015 0.3138 0.2766; H 0.0991 0.3602 0.2078; H 0.4475 0.5309 0.5053; H 0.3089 0.5648 0.4148; H 0.3616 0.5754 0.5366; H 0.9659 0.5260 0.4466; H 0.0281 0.5636 0.3847; H 0.0823 0.5719 0.5073; H 0.8692 0.3780 0.0197; H 0.8000 0.4293 0.9629; H 0.7127 0.4040 0.0288; H 0.2159 0.4248 0.5625; H 0.3924 0.4487 0.5772; H 0.3476 0.3937 0.5364; H 0.0536 0.4170 0.0004; H 0.7057 0.4108 0.1551; H 0.2023 0.3577 0.4208; H 0.2431 0.5055 0.5488; H 0.8350 0.1509 0.0821; H 0.6609 0.1824 0.0381; H 0.8427 0.2092 0.0789; H 0.9237 0.1734 0.8774; H 0.9947 0.1486 0.9912; H 0.9906 0.2067 0.9804; H 0.5372 0.2978 0.6237; H 0.3824 0.3174 0.6458; H 0.3434 0.2937 0.5341; H 0.2213 0.2047 0.6509; H 0.1590 0.2385 0.5485; H 0.1915 0.2616 0.6597; H 0.1162 0.3787 0.7268; H 0.1876 0.3242 0.7586; H 0.2050 0.3513 0.6642; H 0.3554 0.3559 0.9341; H 0.2650 0.4071 0.8860; H 0.4707 0.4032 0.9455; H 0.7736 0.2608 0.7168; H 0.8962 0.2491 0.8381; H 0.9751 0.2723 0.7662; H 0.9790 0.3693 0.9078; H 0.0951 0.3297 0.8866; H 0.0022 0.3159 0.9584; H 0.6651 0.1428 0.7779; H 0.6764 0.1811 0.6962; H 0.4946 0.1602 0.6781; H 0.5542 0.4191 0.7530; H 0.6017 0.3843 0.6799; H 0.7490 0.4040 0.7871; H 0.7081 0.1460 0.9115; H 0.4375 0.2223 0.6088; H 0.3848 0.4052 0.7746; H 0.8268 0.3405 0.7492"}, "gas": {"Hf(iPr-amd)2Cl2": {"search": "The learned potential OrbMol-v2 relaxed 40 shaken starts, with any groups turned, and no other isomer tried. DFT relaxed the shape that it has in the crystal's start, and the potential's lowest. They ended within 0.3 kJ/mol.", "ligand_atoms_at_bonding_distance": "Hf has 2 Cl and 4 N", "dipole_D": 5.8, "structure_Å": "Hf 0.217 -0.304 -0.146; Cl 0.134 -2.660 0.293; Cl 2.010 -0.344 -1.738; N -1.575 -0.285 -1.406; N -0.566 1.633 -0.911; N -0.745 0.204 1.795; N 1.442 0.472 1.496; C -1.523 -1.978 -3.193; C -3.178 -2.147 -1.287; C 0.956 3.329 -1.845; C -0.010 3.557 0.484; C -2.399 -1.307 2.817; C -3.103 0.806 1.615; C 3.513 -0.810 1.852; C 3.587 1.575 1.012; C -2.284 1.709 -2.752; C 0.631 0.608 3.866; C -2.398 -1.200 -2.202; C -0.253 3.057 -0.943; C -2.030 0.142 2.481; C 2.847 0.570 1.899; C -1.473 1.032 -1.680; C 0.427 0.434 2.385; H -0.964 -1.293 -3.849; H -2.140 -2.639 -3.822; H -0.792 -2.596 -2.649; H -3.845 -1.587 -0.614; H -2.487 -2.746 -0.676; H -3.795 -2.833 -1.889; H 1.839 2.785 -1.474; H 1.189 4.405 -1.869; H 0.765 2.987 -2.874; H -0.898 3.393 1.113; H 0.834 3.017 0.937; H 0.222 4.633 0.479; H -1.634 -1.770 3.459; H -2.466 -1.907 1.897; H -3.368 -1.351 3.338; H -2.848 1.858 1.412; H -4.080 0.774 2.121; H -3.189 0.283 0.650; H 2.978 -1.529 2.492; H 3.502 -1.202 0.823; H 4.559 -0.750 2.192; H 3.139 2.577 1.090; H 3.550 1.257 -0.040; H 4.642 1.645 1.318; H -3.360 1.638 -2.523; H -2.121 1.210 -3.718; H -2.019 2.766 -2.862; H -0.302 0.487 4.426; H 1.045 1.605 4.082; H 1.354 -0.135 4.235; H -3.135 -0.612 -2.778; H -1.121 3.614 -1.342; H -1.969 0.717 3.424; H 2.897 0.944 2.938"}}}, "run_times": ["r²SCAN single point on a molecule, to choose its spin, in VASP (57 atoms): 86 s on 16 vCPUs (AMD EPYC).", "rev-vdW-DF2 relaxation of a crystal and its cell in VASP, 3 runs (456 atoms): 10,296 to 11,137 s each on 32 vCPUs (AMD EPYC).", "single points on a crystal, up to r²SCAN+rVV10, in VASP (456 atoms): 2,659 s on 32 vCPUs (AMD EPYC).", "single points on a crystal, up to PBE0, in VASP (456 atoms): 18,449 s on 32 vCPUs (AMD EPYC).", "rev-vdW-DF2 single point on a molecule in its crystal's shape, in VASP, 2 runs (57 atoms): 170 to 253 s each on 16 vCPUs (AMD EPYC).", "a search of a molecule's shapes, with the learned potential OrbMol-v2 (57 atoms): 372 s on 8 vCPUs (AMD EPYC).", "rev-vdW-DF2 relaxation of a molecule in VASP, 2 runs (57 atoms): 1,419 to 1,904 s each on 16 vCPUs (AMD EPYC, Intel Xeon).", "single points on a molecule, up to r²SCAN+rVV10, in VASP (57 atoms): 714 s on 16 vCPUs (AMD EPYC).", "single points on a molecule, up to PBE0, in VASP (57 atoms): 476 s on 16 vCPUs (AMD EPYC)."]}